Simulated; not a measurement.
{"formula": "Cu(AsF6)2", "space_group": "P-1", "property": "electronic permittivity and Born charges", "method": {"name": "HSE06 perturbation theory, with the ions held, on the structure from r²SCAN+rVV10, in its magnetic order", "program": "dft", "known_error": "In our tests of HSE06 on 15 magnetic insulators, beside four in which it gave no value or didn't finish, the electronic permittivity was typically 6% from the measured one, and no crystal's mean error was much over 10%, except in two compounds of Eu, whose values were 20 and 51% too high, but no tested crystal was made of layers or chains."}, "notes": ["The indices and the reflectance, at normal incidence, hold well below the gap and above the vibrations, and the polarisability is by Clausius and Mossotti's relation. A single permittivity is a mean over directions, and the single index and the reflectance follow from the mean electronic permittivity. The principal indices are listed lowest first, and the birefringence is their spread.", "Tensors have x along a and y in the plane of a and b, and a Born tensor is that of the atom at its site's listed position, with a row for each direction of the field. An element's sites are numbered in the structure's order.", "The structure's stability wasn't tested in HSE06.", "The remaining notes are on the crystal's structure and ground state.", "Without a U, the gap in r²SCAN+rVV10 of a compound with moments on an open d shell can be several times too narrow.", "r²SCAN+rVV10 can choose the wrong magnetic order, or give one to a crystal that really has none."], "caution": "Some of these results are doubtful; see the notes after them.", "values": {"electronic_permittivity": 2.16, "refractive_index": 1.47, "principal_refractive_indices": [1.451, 1.471, 1.484], "birefringence": 0.033, "reflectance_below_the_gap": 0.036, "electronic_polarisability_Å3_per_formula_unit": 11.7, "electronic_permittivity_tensor": [[2.15, 0.02, -0.02], [0.02, 2.19, 0.01], [-0.02, 0.01, 2.13]], "born_charges_e": [{"site": "Cu", "mean": 2.3, "tensor": [[2.29, 0.17, 0.08], [0.03, 2.61, 0.06], [-0.34, 0.04, 2.0]]}, {"site": "As", "mean": 4.13, "tensor": [[4.05, 0.06, -0.29], [0.19, 4.13, 0.02], [0.12, 0.06, 4.21]]}, {"site": "F1", "mean": -0.75, "tensor": [[-0.89, 0.18, 0.03], [0.18, -0.75, -0.02], [-0.04, 0, -0.62]]}, {"site": "F2", "mean": -1.02, "tensor": [[-1.05, -0.39, 0.48], [-0.39, -0.91, 0.43], [0.4, 0.35, -1.11]]}, {"site": "F3", "mean": -0.76, "tensor": [[-0.69, -0.16, -0.06], [-0.16, -0.83, -0.13], [-0.12, -0.2, -0.75]]}, {"site": "F4", "mean": -1.03, "tensor": [[-0.67, -0.11, -0.09], [-0.12, -1.43, -0.64], [-0.1, -0.57, -0.98]]}, {"site": "F5", "mean": -0.76, "tensor": [[-0.66, -0.07, 0.17], [-0.08, -0.65, 0.12], [0.18, 0.16, -0.97]]}, {"site": "F6", "mean": -0.96, "tensor": [[-1.24, 0.4, -0.29], [0.36, -0.85, 0.2], [-0.29, 0.18, -0.79]]}]}, "structure": {"cell": {"a": 4.837, "b": 5.073, "c": 8.265, "alpha": 75.58, "beta": 88.39, "gamma": 64.06}, "sites": [["Cu", "1a", 0, 0, 0], ["As", "2i", 0.2326, 0.5075, 0.7368], ["F", "2i", 0.1552, 0.2781, 0.2749], ["F", "2i", 0.1993, 0.2597, 0.936], ["F", "2i", 0.2078, 0.2653, 0.6361], ["F", "2i", 0.2708, 0.7271, 0.8732], ["F", "2i", 0.2893, 0.7388, 0.5685], ["F", "2i", 0.3711, 0.7151, 0.2111]], "relaxed_in": "r²SCAN+rVV10", "starting_structure": "a guess, made by putting other elements into another crystal's structure, and relaxing or resizing it with learned potentials"}, "ground_state": {"method": "r²SCAN+rVV10", "program": "dft", "energy_above_hull_meV_per_atom": 0, "magnetic_order": "antiferromagnetic"}, "notes_on_the_results": {"notes": ["Light that passes straight through the layers has indices of 1.464 and 1.484, which differ by 0.020.", "Where the gap without exact exchange is narrow or closed, as it is here, HSE06's electronic permittivity can be far off."]}, "run_times": {"this_property": ["HSE06 single point (30 atoms, 24 k-points, spin-polarised): 63 s on 16 vCPUs (AMD EPYC).", "HSE06 DFPT permittivity and Born charges with their ground state (30 atoms, 24 k-points, further k-points of its own for the field's response, spin-polarised): 9.2 min on 32 vCPUs (AMD EPYC).", "Together these used 5.2 vCPU-hours."]}}